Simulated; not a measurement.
{"material": "amorphous Zr₆₀Nb₄₀ oxide", "nominal_atomic_percent": {"Nb": 12.5, "O": 68.75, "Zr": 18.75}, "how_its_cells_were_made": "The learned potential PET-MAD-S 1.6 cooled 6 melts of about 96 atoms (starting temperature 3400 to 4200 K) at 74 to 92 K/ps, with its pressure corrected to DFT's, to 45% of their starting temperature, and then to 300 K in a few ps. VASP, in r²SCAN+rVV10 without spin, then relaxed each glass's atoms and volume at 0 K. Springs kept the hot anions from pairing. So fast a quench leaves more disorder than a real glass has, and the composition may really crystallise or unmix.", "cells": 6, "density": {"method": "The volume that VASP's r²SCAN+rVV10 gave after the learned potential's quench.", "known_error": "It was 4% from the measured density (root mean square) in 45 oxide glasses and dense films.", "g_per_cm3": 5.16}, "thermal_conductivity": {"method": "Calculated by the harmonic theory of Allen and Feldman, in r²SCAN+rVV10 without spin, by our plane-wave PAW DFT code. That relaxed each cell's atoms again at its volume, to 0.003 eV/Å, and found its force constants by perturbation theory, at 500 eV and Γ. They were interpolated to 4×4×4 wavevectors, with the long-ranged forces of the Born charges. A mode's diffusivity sums its couplings to the others by the heat flux, and we gave that sum's delta function a Gaussian's standard deviation of 1.2 meV, which is four spacings of the lower half of the modes. The modes have Bose–Einstein statistics, and the structure is frozen at every temperature. Anharmonicity, the long free paths of sound waves, any electrons' heat and a film's interfaces are left out.", "known_error": "It usually reads low, and it failed its check on films. For about 55 bulk oxide glasses at room temperature, it gave a median 0.8 of the measured value, and 0.65 to 1.1 for eight in ten. About a quarter of those were measured as diffusivities, which we multiplied by our own heat capacities. For 19 oxide and nitride films the median was 0.8 too, but that range was 0.5 to 1.6, and it predicted the changes between one laboratory's films no better than assuming none. In–Zn and In–Ga–Zn oxides read 0.45 to 0.75, and no oxide of Hf or Zr could be checked. Other temperatures are nearly unchecked, and the cold values can be much lower still, as Si₃N₄'s was at 100 K.", "numerical_tests": "In tests on three to fourteen oxide cells each, other k-points, a higher cutoff or HSE06 moved the value at 300 K by under 2%. Twice the atoms moved Al₂O₃'s by 2%, and SiO₂'s by −1 ± 8%. VASP's force constants, with our own sum, agreed within 3% in two cells.", "cautions": ["Some of these results are doubtful; see the notes after them."], "at_300_k_w_per_m_k": 0.963, "its_standard_error_over_the_cells": 0.02, "by_cell_at_300_k_w_per_m_k": {"1": 0.979, "2": 0.982, "3": 1.01, "4": 0.868, "5": 0.936, "6": 1.0}, "thermal_diffusivity_at_300_k_mm2_per_s": 0.396, "by_temperature_w_per_m_k": {"100 K": 0.463, "150 K": 0.656, "200 K": 0.794, "250 K": 0.892, "300 K": 0.963, "400 K": 1.05, "500 K": 1.1, "600 K": 1.13}, "notes_on_the_results": {"cautions": ["In cell 3, some interpolated modes away from Γ are imaginary, and are left out."]}}, "minimum_thermal_conductivity": {"method": "Cahill and Pohl's formula, for comparison, with the speeds of sound from Voigt's averages of VASP's r²SCAN+rVV10 elastic constants. For those a learned potential proposed how the ions follow a strain.", "known_error": "For about 75 oxides and nitrides, the value at 300 K was a median 1.0 times the measured one, and 0.7 to 1.6 for eight in ten. Such cells' Young's moduli average about a fifth under the measured ones, so the speeds are probably a tenth low.", "longitudinal_and_transverse_speeds_km_per_s": [5.37, 2.84], "at_300_k_w_per_m_k": 0.99, "at_high_temperature_w_per_m_k": 1.1}, "thermodynamics": {"method": "Our harmonic sums over the same r²SCAN+rVV10 modes of our DFT code, at constant volume.", "known_error": "They weren't checked against measurements. They leave out anharmonicity, expansion, the glass transition and the configurational entropy.", "heat_capacity_j_per_g_k": {"100 K": 0.186, "150 K": 0.289, "200 K": 0.369, "250 K": 0.428, "300 K": 0.471, "400 K": 0.526, "500 K": 0.558, "600 K": 0.577}, "vibrational_entropy_at_300_k_j_per_k_and_mole_of_atoms": 19.0, "zero_point_energy_mev_per_atom": 69.8}, "vibrations": {"method": "Our sums over the same harmonic r²SCAN+rVV10 modes and Allen–Feldman diffusivities of our DFT code, with the cells pooled. A participation ratio is 1 where all atoms share a mode's energy equally.", "known_error": "They weren't checked against measurements. In four cells of various glasses, VASP's wavenumbers agreed within about 5 cm⁻¹ (root mean square). So small a cell describes the lowest band poorly, and overstates a localised mode's participation ratio.", "columns": ["per cent of the modes", "their mean diffusivity in mm²/s", "per cent of the conductivity at 300 K", "their mean participation ratio at Γ", "per cent of the infrared intensity at Γ, by the Born charges of every cell"], "by_wavenumber_per_cm": {"0 to 50": [1.3, 1.067, 4.7, 0.17, 0.2], "50 to 100": [5.7, 0.618, 11.8, 0.31, 0.9], "100 to 150": [8.5, 0.498, 13.9, 0.35, 1.8], "150 to 200": [9.2, 0.44, 12.9, 0.4, 3.4], "200 to 250": [9.2, 0.403, 11.3, 0.44, 5.9], "250 to 300": [9.0, 0.365, 9.6, 0.44, 10.7], "300 to 350": [8.3, 0.327, 7.5, 0.44, 10.6], "350 to 400": [7.9, 0.319, 6.5, 0.42, 12.5], "400 to 450": [7.5, 0.302, 5.5, 0.39, 11.1], "450 to 500": [6.6, 0.289, 4.2, 0.34, 9.1], "500 to 550": [5.4, 0.284, 3.1, 0.29, 7.9], "550 to 600": [4.7, 0.281, 2.4, 0.26, 6.4], "600 to 650": [3.8, 0.317, 2.0, 0.26, 5.9], "650 to 700": [3.0, 0.303, 1.4, 0.25, 4.2], "700 to 750": [2.7, 0.319, 1.2, 0.26, 2.8], "750 to 800": [2.4, 0.346, 1.0, 0.25, 2.7], "800 to 850": [1.9, 0.281, 0.6, 0.16, 2.0], "850 to 900": [1.6, 0.211, 0.3, 0.12, 1.1], "900 to 950": [1.1, 0.113, 0.1, 0.07, 0.9], "950 to 1000": [0.1, 0.018, 0.0, 0.05, 0.0]}}, "dielectric_response": {"method": "Perturbation theory in r²SCAN+rVV10 by our DFT code, on a shifted 2×2×2 mesh, with the ions' part from the harmonic modes at Γ. One soft mode can dominate that part in a cell, so these are medians over every cell.", "known_error": "These weren't themselves checked against measurements. In 356 oxide cells both constants were a median 2% above those of a method in VASP, whose static constant erred by about 25% against measured oxides. That one was 1.6 to 1.8 times too high for five of nine films with much La or Zr, and only 0.4 to 0.6 of the four highest measured constants, those of Nb₂O₅, SrTa₂O₆, LaLuO₃ and a bismuth borate.", "electronic_dielectric_constant": 4.86, "static_dielectric_constant": 25.7, "mean_born_charges_e": {"Nb": 6.06, "O": -2.58, "Zr": 5.43}}, "run_times": ["r²SCAN+rVV10 relaxation, perturbation theory with a field and Allen–Feldman sums in our DFT code, 6 runs (96 to 99 atoms): 397 to 543 s each on 16 vCPUs (AMD EPYC)."]}